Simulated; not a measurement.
{"formula": "PaOSeCl", "space_group": "R3m", "property": "electric field gradients and quadrupole couplings", "method": {"name": "r²SCAN+rVV10", "program": "dft", "known_error": "In our tests on 74 crystals, 83 quadrupole couplings of various elements lay typically 10% from the measured ones, and within 25% four times in five, though small ones can be far off."}, "notes": ["The gradients are for atoms at rest. Vzz is the tensor's principal value of largest size. A coupling is the size of eQVzz/h, for the isotope's tabulated quadrupole moment Q (Stone, IAEA, INDC(NDS)-0833, 2021). The gradients are calculated with harder PAW data than usual, which can change the gradients at elements other than Pa by about a tenth.", "Spin–orbit coupling is left out, which can move the gradients at and beside Pa. In our tests it moved some heavy elements' by next to nothing, and Bi's in Bi₂Se₃ by over half.", "The remaining notes are on the crystal's structure and ground state.", "Few compounds of Pa have been made, so a missing competing phase is likelier than usual.", "Where empty 5f levels set the gap, that in r²SCAN+rVV10 can be far narrower than a hybrid functional's, and we haven't tested it against measurement.", "With spin–orbit coupling a gap in r²SCAN+rVV10 is usually too narrow, so it needn't be nearer the real one than the gap without."], "values": {"sites": {"Pa": {"Vzz_1e21_V_per_m2": 62.4, "asymmetry": 0.0, "Vzz_axis": "along c"}, "O": {"Vzz_1e21_V_per_m2": -2.89, "asymmetry": 0.0, "isotope": "17O", "quadrupole_coupling_size_MHz": 1.79, "highest_NQR_line_MHz": 0.536}, "Se": {"Vzz_1e21_V_per_m2": 6.74, "asymmetry": 0.0}, "Cl": {"Vzz_1e21_V_per_m2": 3.35, "asymmetry": 0.0, "isotope": "35Cl", "quadrupole_coupling_size_MHz": 6.62, "highest_NQR_line_MHz": 3.31}}}, "structure": {"cell": {"a": 3.835, "c": 20.481}, "sites": [["Pa", "3a", 0, 0, 0], ["O", "3a", 0, 0, 0.3242], ["Se", "3a", 0, 0, 0.7564], ["Cl", "3a", 0, 0, 0.5693]], "relaxed_in": "r²SCAN+rVV10", "starting_structure": "a calculated one from the Alexandria database"}, "ground_state": {"method": "r²SCAN+rVV10", "program": "dft", "energy_above_hull_meV_per_atom": 0, "magnetic_order": "none"}, "run_times": {"this_property": ["r²SCAN+rVV10 single point with electric field gradients (4 atoms, 500 k-points, 800 eV cutoff): 69 s on 4 vCPUs (Intel Xeon)."]}}